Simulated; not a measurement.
{"formula": "ZnV2O6", "space_group": "C2/m", "property": "point defect", "of": {"defect": "Mo on V's site"}, "method": {"name": "DD-RSH-CAM supercell at one k-point, with the atoms held where r²SCAN left them after a search in PBEsol, and corrected for its size", "program": "Our DFT code for the hybrid's energies, with VASP 6.6.1 for the search and the defect's orbitals, our DFT code for the band gap and the permittivities, and pydefect 0.10.1 for the correction", "known_error": "Seventeen donors' levels were 0.19 eV from measured ones on average, but the six deeper than 0.1 eV were 0.4 off and the worst 1.7. Those checks against measurement, and any on this hybrid's levels in the notes, took its energies from VASP, and weren't repeated with our DFT code's, which are used here."}, "notes": ["Charges from +1 to −1 were calculated, in a supercell of 72 atoms whose images lie 9.6 Å apart. There, at one mean-value k-point, away from Γ, VASP relaxed nine defect structures with PBEsol, and then, with r²SCAN, the best at each charge that the defect held. A relaxation stops, often at its first step in the second functional, once it is predicted to gain under 4 meV more in the first or 8 meV in the second, and that gain is counted. One that runs out of steps may have up to 50 meV left. The size correction (after Kumagai and Oba) uses a static permittivity of 10 to 27 by axis.", "Only the nearest neighbours are listed, so longer bonds may be left out.", "The remaining notes are on the crystal's structure and ground state.", "A measured crystal that otherwise matches it is reported with a distortion to a lower symmetry, which the calculated one lacks.", "In our tests on thirteen oxides of pentavalent V, the gap in r²SCAN was from 13% narrower than the measured one to 30% wider, and more often wider."], "caution": "Some of these results are doubtful; see the notes after them.", "values": {"host_band_gap_eV": 4.87, "stable_charges": [1, 0], "further_charges_may_be_stable": true, "transition_levels": [{"charges": "+1/0", "above_valence_band_eV": 3.03, "below_conduction_band_eV": 1.84}]}, "structure": {"cell": {"a": 9.265, "b": 3.477, "c": 6.633, "beta": 110.34}, "sites": [["Zn", "2a", 0, 0, 0], ["V", "4i", 0.1958, 0, 0.6607], ["O", "4i", 0.0379, 0, 0.7276], ["O", "4i", 0.3059, 0, 0.4325], ["O", "4i", 0.3458, 0, 0.8888]], "relaxed_in": "r²SCAN", "starting_structure": "a measured one from the Crystallography Open Database"}, "ground_state": {"method": "r²SCAN", "program": "our DFT code", "energy_above_hull_meV_per_atom": 4, "magnetic_order": "none"}, "notes_on_the_results": {"notes": ["VASP then ran DD-RSH-CAM on three of the defect's structures and on the perfect cell, with the atoms held. Those are the states that were stable in r²SCAN or might become so, and the hybrid hasn't tested any other charge. The valence-band top is the perfect cell's highest level, moved by r²SCAN's step from its k-point to the true top, and the gap of 4.9 eV is DD-RSH-CAM's by our DFT code. DD-RSH-CAM's share of exact exchange falls from 100% at short range to 19% at long range, which is the inverse of the crystal's electronic permittivity, and is half way between at 0.3 Å. Where a band edge is made of d levels whose shell isn't full, DD-RSH-CAM's gap can be far too wide: by 1 to 3 eV in the monoxides from MnO to NiO (Liu et al., 2020, J. Phys.: Condens. Matter 32, 015502). In our tests it is 0.7 eV too wide in TiO₂, whose shell is empty, and in LiCoO₂, whose cobalt has no moment, it is 6.5 eV where HSE06 gives 4.2. Our DFT code then ran each of VASP's DD-RSH-CAM supercells again, with its own PAW files, starting from VASP's spins, and sought no other spin. The hybrid's energies and forces, the potentials for its size corrections and the perfect cell's levels are all our DFT code's. VASP's runs give only the shapes and heights of the defect's orbitals, which decide whether a state counts, and the atoms' shares of the spin.", "As the Fermi level rises through the gap, the defect's charge goes from +1 to 0. (+1/0) lies 3.03 eV above the valence-band top and 1.84 eV below the conduction-band bottom. No negative state was found to be stable in the gap (but no starting structure put a second electron into the first one's distortion).", "Counting from the valence-band top, the study from r²SCAN's energies, in HSE06's gap of 3.8 eV, has (+1/0) at 3.19 eV. That puts (+1/0) 0.63 eV below HSE06's conduction-band bottom. That study's energy at a charge of 0 isn't plain r²SCAN's, whose self-interaction tends to spread a carrier. The trapped electron's energy is taken from its orbital, as calculated in the same structure without that carrier. That study's figures are by VASP.", "At a charge of +1, it has 4 O at 1.73 to 1.86 Å, where V had 4 O at 1.66 to 1.84 Å. At a charge of 0, with one unpaired electron and 83% of the atoms' spin on one V, it has 4 O at 1.74 to 1.88 Å, where V had 4 O at 1.66 to 1.84 Å.", "At a charge of 0, DD-RSH-CAM leaves a force of 2.5 eV/Å, net of any in the perfect cell, on an atom, so that state might gain up to some tenths of an eV by relaxing. With self-interaction taken out, the study in r²SCAN traps an electron 0.63 eV from the conduction-band bottom, at a charge of 0. Methods can differ by half an eV or more on such a carrier, even on one structure.", "Where Mo has a partly filled d or f shell, its levels are less sure, since its structures and spins are r²SCAN's, and a hybrid too can misplace such a shell. At a charge of −1 the extra electrons spread widely from each of the search's usual starting structures that settled in PBEsol, whose conduction band lies too low. So four distorted starting structures were relaxed again at a k-point where that band lies 0.10 eV higher. None gave a settled structure with those electrons localised in the gap. A DX centre isn't ruled out.", "The remaining notes are on the crystal's structure and ground state.", "The crystal's relaxation began in space group C2 with 9 atoms in the primitive cell, and ended within 0.03 Å of the higher symmetry of space group C2/m."]}, "run_times": {"this_property": ["Our DFT code, r²SCAN DFPT permittivity and Born charges with their ground state (9 atoms, 144 k-points, further k-points of its own for the field's response): 5 s on 16 vCPUs (AMD EPYC).", "Our DFT code, RPA@r²SCAN dielectric matrix at one q-point with its ground state (9 atoms, 9 k-points, 899 empty bands, 150 eV screening cutoff): 9 s on 16 vCPUs (AMD EPYC).", "Our DFT code, DD-RSH-CAM single point (9 atoms, 108 k-points): 38 s on 16 vCPUs (AMD EPYC).", "Our DFT code, DD-RSH-CAM's screened stand-in single point with band energies (9 atoms, 108 k-points, bands at 5 k-points): 72 s on 16 vCPUs (AMD EPYC).", "Our DFT code, r²SCAN single point (9 atoms, 108 k-points): 6 s on 4 vCPUs (AMD EPYC).", "Our DFT code, HSE06 single point with band energies (9 atoms, 108 k-points, bands at 5 k-points): 45 s on 16 vCPUs (AMD EPYC).", "Our DFT code, r²SCAN single point with band energies (9 atoms, 240 k-points, bands at 4 k-points): 20 s on 4 vCPUs (Intel Xeon).", "Our DFT code, r²SCAN DFPT Γ-point phonons, permittivity and Born charges with their ground state (9 atoms, 144 k-points, further k-points of its own for the field's response): 17 s on 16 vCPUs (AMD EPYC).", "pydefect, finite-size charge corrections, 18 runs: 2 to 4 s each on 4 vCPUs, summing to 44 s.", "Our DFT code, DD-RSH-CAM single point of a supercell, 4 runs (72 atoms, 1 k-point): from 2.9 min to 18 min (spin-polarised) on 4 vCPUs (Intel Xeon), summing to 33 min.", "Its runs, timed or not, include those on the perfect crystal, and the semilocal search for the defect's structures."]}}